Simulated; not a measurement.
{"formula": "Ba(N3)2", "space_group": "P2_1/m", "property": "point defect", "of": {"defect": "N vacancy", "site": ["N", "2e", 0.7752, 0.25, 0.5813]}, "method": {"name": "DD-RSH-CAM supercell at one k-point, with the atoms held where r²SCAN left them after a search in PBEsol, and corrected for its size", "program": "VASP 6.6.1, with our DFT code for the band gap and the permittivities, and pydefect 0.10.1 for the correction", "known_error": "Seven anion vacancies' levels were 0.2 eV from measured ones on average."}, "notes": ["VASP then ran DD-RSH-CAM on four of the defect's structures and on the perfect cell, with the atoms held. Those are the states that were stable in r²SCAN or might become so, and the hybrid hasn't tested any other charge. The valence-band top is the perfect cell's highest level, moved by r²SCAN's step from its k-point to the true top, and the gap of 6.8 eV is DD-RSH-CAM's by our DFT code. DD-RSH-CAM's share of exact exchange falls from 100% at short range to 34% at long range, which is the inverse of the crystal's electronic permittivity, and is half way between at 0.4 Å.", "The remaining notes are on the crystal's structure and ground state.", "r²SCAN makes azides too stable beside N₂. So an azide can seem stable though the real one would release energy by giving off N₂.", "The gap in r²SCAN is typically 20 to 30% too narrow, by our tests."], "caution": "Some of these results are doubtful; see the notes after them.", "structure": {"cell": {"a": 5.451, "b": 4.389, "c": 9.632, "beta": 99.26}, "sites": [["Ba", "2e", 0.1723, 0.25, 0.2174], ["N", "2e", 0.1384, 0.25, 0.9033], ["N", "2e", 0.3506, 0.25, 0.8923], ["N", "2e", 0.5613, 0.25, 0.8838], ["N", "2e", 0.709, 0.25, 0.3342], ["N", "2e", 0.7423, 0.25, 0.4576], ["N", "2e", 0.7752, 0.25, 0.5813]], "relaxed_in": "r²SCAN", "starting_structure": "a measured one from the Crystallography Open Database"}, "values": {"stable_charges": null, "transition_levels": null}, "ground_state": {"method": "r²SCAN", "program": "our DFT code", "energy_above_hull_meV_per_atom": 65, "magnetic_order": "none"}, "notes_on_the_results": {"notes": ["Charges from +3 to −1 were calculated, in a supercell of 56 atoms whose images lie 10.3 Å apart. There, at one mean-value k-point, away from Γ, VASP relaxed eleven defect structures with PBEsol, and then, with r²SCAN, the best at each charge that the defect held. A relaxation stops, often at its first step in the second functional, once it is predicted to gain under 4 meV more in the first or 8 meV in the second, and that gain is counted. One that runs out of steps may have up to 50 meV left. The size correction (after Kumagai and Oba) uses a static permittivity of 5.3 to 8.1 by axis. Of three sites it is on the one that is lowest at a charge of +1, by 0.18 and 0.20 eV in PBEsol. Its other charges were started only there, and on another site its levels may differ. Of the six sites that N has, only three were calculated.", "Its levels in DD-RSH-CAM aren't settled, since not every run finished soundly.", "Counting from the valence-band top, the study from r²SCAN's energies, in HSE06's gap of 5.1 eV, has (+1/0) at 3.42 eV; (0/−1) at 4.72 eV. That puts (+1/0) 1.67 eV and (0/−1) 0.37 eV below HSE06's conduction-band bottom.", "These further numbers aren't settled. By DD-RSH-CAM's own states, at +1, 0 and −1, (+1/0) lies 2.17 eV below the conduction-band bottom, and (0/−1) lies 0.49 eV below the conduction-band bottom."]}, "run_times": {"this_property": ["Our DFT code, r²SCAN DFPT permittivity and Born charges with their ground state (14 atoms, 48 k-points, further k-points of its own for the field's response): 13 s on 16 vCPUs (AMD EPYC).", "Our DFT code, RPA@r²SCAN dielectric matrix at one q-point with its ground state (14 atoms, 4 k-points, 949 empty bands, 150 eV screening cutoff): 22 s on 16 vCPUs (AMD EPYC).", "Our DFT code, DD-RSH-CAM single point (14 atoms, 24 k-points): 37 s on 16 vCPUs (AMD EPYC).", "Our DFT code, DD-RSH-CAM's screened stand-in single point with band energies (14 atoms, 24 k-points, bands at 1 k-point): 82 s on 16 vCPUs (AMD EPYC).", "Our DFT code, r²SCAN single point (14 atoms, 48 k-points): 8 s on 4 vCPUs (AMD EPYC).", "Our DFT code, HSE06 single point with band energies (14 atoms, 24 k-points, bands at 1 k-point): 43 s on 16 vCPUs (AMD EPYC).", "Our DFT code, r²SCAN single point with band energies (14 atoms, 105 k-points, bands at 4 k-points): 11 s on 4 vCPUs (AMD EPYC).", "Our DFT code, r²SCAN DFPT Γ-point phonons, permittivity and Born charges with their ground state (14 atoms, 48 k-points, further k-points of its own for the field's response): 17 s on 16 vCPUs (AMD EPYC).", "pydefect, finite-size charge corrections, 13 runs: 2 to 3 s each on 4 vCPUs, summing to 29 s.", "Its runs, timed or not, include those on the perfect crystal, and the semilocal search for the defect's structures."]}}